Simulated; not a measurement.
{"formula": "CoIr3", "space_group": "R-3m", "property": "Mössbauer parameters", "of": {"nucleus": "193Ir"}, "method": {"name": "r²SCAN", "program": "dft", "known_error": "These runs use the DFT code's usual PAW data, as the ground state did."}, "notes": ["The hyperfine field rests on the calculated magnetic order, leaves out its orbital and dipolar parts, which can be as large, and isn't given as a value. It has hardly been tested at this nucleus, and may be several times off.", "Spin–orbit coupling is left out, which can move the gradients at and beside Ir. In our tests it moved some heavy elements' by next to nothing, and Bi's in Bi₂Se₃ by over half.", "The gradients are those of the magnetic state, whose order, uneven filling of the orbitals or slight distortion can give a site a gradient or an asymmetry that the structure's symmetry forbids.", "The remaining notes are on the crystal's structure and ground state.", "r²SCAN puts the magnetic metals Cr, Fe and Co too low in energy beside many of their compounds, so one that has been made can seem unstable, most of all where that element is among its competing phases.", "r²SCAN can give a metal moments that are too large, or that the real one lacks, and can choose the wrong order."], "caution": "Some of these results are doubtful; see the notes after them.", "structure": {"cell": {"a": 2.689, "c": 25.881}, "sites": [["Co", "3a", 0, 0, 0], ["Ir", "3b", 0, 0, 0.5], ["Ir", "6c", 0, 0, 0.2534]], "relaxed_in": "r²SCAN", "starting_structure": "a calculated one from the Alexandria database"}, "values": {"sites": {"Ir1": {"isomer_shift_mm_per_s": 0.13, "quadrupole_splitting_mm_per_s": 0.6, "Vzz_1e21_V_per_m2": 3.88, "asymmetry": 0, "Vzz_axis": "along c", "contact_hyperfine_field_T": null}, "Ir2": {"isomer_shift_mm_per_s": 0.39, "quadrupole_splitting_mm_per_s": 0.22, "Vzz_1e21_V_per_m2": 1.45, "asymmetry": 0, "Vzz_axis": "along c", "contact_hyperfine_field_T": null}}, "mean_isomer_shift_mm_per_s": 0.3}, "ground_state": {"method": "r²SCAN", "program": "dft", "energy_above_hull_meV_per_atom": 31, "magnetic_order": "ferromagnetic", "kind_of_order_is_decided_in_this_method": false}, "notes_on_the_results": {"notes": ["The parameters are for atoms at rest. Velocities are for the γ ray of 73 keV. The splitting has the sign of eQVzz, for the ground level's tabulated quadrupole moment Q of +751 mb (Stone, IAEA, INDC(NDS)-0833, 2021). A site's number counts its element's sites in the structure's order.", "At Ir1 the calculation gives a contact hyperfine field of −24.9 T, counted as positive along the crystal's net spin moment.", "At Ir2, a coarser mesh of k-points changes the quadrupole splitting by 0.04 mm/s.", "At Ir2 the calculation gives a contact hyperfine field of −31.8 T, counted as positive along the crystal's net spin moment.", "By Löwdin's projections in the DFT code, Ir1's d orbitals hold 7.87 electrons, and dxy + dx²−y² − (dxz + dyz)/2 − dz² is −0.02, with z along the axis of Vzz; Ir2's d orbitals hold 7.91 electrons, and dxy + dx²−y² − (dxz + dyz)/2 − dz² is −0.10, with z along the axis of Vzz. These counts move charge from anions to cations, so they compare only between sites with like neighbours, and to about 0.03 electron. A positive imbalance makes Vzz more positive, but uneven p orbitals, which aren't counted, often outweigh it.", "The isomer shift is against Ir metal, from the density at the nucleus by a straight line that is fitted to the measured shifts of 7 sites. So few sites make the known error itself unsure, and five of them are complex ions, which we calculated in salts of our own choice.", "The remaining notes are on the crystal's structure and ground state.", "Another structure of this formula, one built by analogy with a form of NiIr₃, in space group I4/mmm, lies 29 meV per atom below the crystal.", "The magnetic order is undecided, since the lowest states are too close to rank with confidence."]}, "run_times": {"this_property": ["r²SCAN single point with electric field gradients (4 atoms, 21,296 k-points, spin-polarised): 2.6 min on 16 vCPUs (Intel Xeon).", "r²SCAN single point with electric field gradients on a coarser k-mesh as a check (4 atoms, 8,192 k-points, spin-polarised): 8.3 min on 4 vCPUs (Intel Xeon).", "r²SCAN single point (4 atoms, 5,400 k-points, spin-polarised): 37 s on 16 vCPUs (Intel Xeon).", "Together these used 85 vCPU-minutes."]}}